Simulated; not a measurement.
{"formula": "La2MgIn8", "space_group": "P4/mmm", "property": "optical response and colour of a metal", "method": {"name": "r²SCAN", "program": "dft", "known_error": "In our tests on 21 metals, its reflectance near 633 nm missed the measured one by 4 percentage points in the median, but by 19 to 28 in copper, TiN and AuAl₂, and in an earlier test by 38 in VN."}, "notes": ["The spectrum is that of independent particles, without local fields or spin–orbit coupling. The free electrons' damping isn't calculated, but taken as 0.1 eV. The transitions between bands are smeared by 0.1 eV, and their lifetimes, which would smooth peaks and dips, are left out.", "A reflectance is a flat surface's at normal incidence, and the colour is that of its mirror reflection in daylight. They and ε are means over polarisations. The film is free-standing and has that mean ε, and the sunlight is AM1.5G. The sphere is far smaller than the wavelength, and a value for a range is a mean over photon energy.", "r²SCAN misplaces the f levels of La, so the transitions from or to them are unreliable.", "The lowest plasmon is taken as the first energy at which ε₁ rises through zero with an ε₂ under 2, or under 5 if that zero is sharp. The strongest peak of energy loss can lie far higher. Over 8 eV ε₁ often grazes zero, so the plasmon can be many eV wide, and another zero could have counted. Its energy hasn't been tested against measurement."], "structure": {"cell": {"a": 4.893, "c": 12.397}, "sites": [["La", "2g", 0, 0, 0.3113], ["Mg", "1a", 0, 0, 0], ["In", "2e", 0, 0.5, 0.5], ["In", "2h", 0.5, 0.5, 0.3111], ["In", "4i", 0, 0.5, 0.1289]], "relaxed_in": "r²SCAN", "starting_structure": "a calculated one from the Alexandria database"}, "values": {"unscreened_plasma_energy_of_free_electrons_eV": 4.86, "least_unscreened_plasma_energy_over_polarisations_eV": 4.72, "polarisation_of_plasmon_and_onset": "none, as they are those of the mean ε", "lowest_plasmon_eV": 11.75, "interband_onset_eV": null, "reflectance_percent": {"450 nm": 67, "550 nm": 74, "633 nm": 74, "650 nm": 74}, "permittivity_at_633_nm": {"ε1": -18, "ε2": 20}, "interband_ε2": {"0.5 eV": 97, "0.75 eV": 62, "1 eV": 50, "1.25 eV": 40, "1.5 eV": 35, "2 eV": 19, "3 eV": 8.6, "5 eV": 6.1}, "plasmonic_quality_−ε1/ε2_at_633_nm": 0.91, "colour_CIELAB": {"L*": 88, "a*": -1, "b*": 5, "C*": 5}, "sunlight_absorbed_by_an_opaque_piece_percent": 26, "daylight_through_a_10_nm_film_percent": 23, "width_of_hyperbolic_range_eV": 0.0, "absorption_of_a_small_sphere_in_water_um2_per_um3": {"400 to 700 nm": 16, "700 to 1350 nm": 3.0}, "mean_interband_ε2_from_800_to_2500_nm": 52}, "ground_state": {"method": "r²SCAN", "program": "dft", "energy_above_hull_meV_per_atom": 25, "magnetic_order": "none"}, "notes_on_the_results": {"notes": ["The free electrons' plasma energy is 4.86 eV (4.9 across c and 4.7 along c). With the transitions between bands, the lowest plasmon lies at 11.75 eV, where the mean ε₁ rises through zero and ε₂, with the free electrons' part, is 0.20.", "The mean ε₂ of the transitions between bands is already over 1 at 0.3 eV, the lowest energy that is looked at, so no onset is given. A clear window, in which it stays under 1 just above the plasmon, is looked for only where the plasmon lies under 5 eV.", "At 633 nm, depending on the polarisation, it reflects 73% across c and 76% along c, a contrast of 3 points.", "The absorption of a small sphere of it in water has no strong, clear peak between 0.5 and 5 eV, but rises to 82 μm² per μm³ by 5 eV. The sphere's plasmon needs ε₁ near −3.5 and a small ε₂."]}, "run_times": {"this_property": ["r²SCAN single point with independent-particle optics (11 atoms, 196 k-points, 106 empty bands, k·p interpolation between the k-points): 20 min on 4 vCPUs (AMD EPYC 9R45)."]}}